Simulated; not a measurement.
{"formula": "CoBO3", "space_group": "R-3c", "property": "relaxed structure and formation energy", "method": {"name": "r²SCAN", "program": "dft", "known_error": "On oxides and halides in our tests, it missed measured formation enthalpies by 0.07 eV per atom and volumes by 1% on average. Its competing phases and elements may have used any of our builds. Put on one zero, their energies agreed within 0.13 meV per atom in nine of ten, but about one magnetic run in fifty ended in another state."}, "notes": ["A learned potential took the relaxation's first steps, and DFT finished it. No distortion of lower symmetry was looked for, except any that an order of spins or orbitals brings, so the crystal may be unstable against one.", "The hull is built from a list of measured and predicted phases of these elements, in the same method. Most of those were relaxed by a learned potential and then loosely by DFT, which in a few left the potential's cell as it was.", "In our tests the cohesive energies of 22 transition metals missed by 0.4 eV per atom on average, and a compound carries its elements' errors in proportion.", "The gap in r²SCAN is typically 20 to 30% too narrow, by our tests."], "structure": {"cell": {"a": 4.448, "c": 13.652}, "sites": [["Co", "6b", 0, 0, 0], ["B", "6a", 0, 0, 0.25], ["O", "18e", 0.3086, 0, 0.25]], "relaxed_in": "r²SCAN", "before_relaxation": {"source": "a calculated one from the Open Quantum Materials Database", "space_group": "R-3c", "cell": {"a": 4.563, "c": 14.111}, "sites": [["Co", "6b", 0, 0, 0], ["B", "6a", 0, 0, 0.25], ["O", "18e", 0.3026, 0, 0.25]]}}, "values": {"formation_energy_eV_per_atom": -1.893, "energy_above_hull_meV_per_atom": 42, "cohesive_energy_eV_per_atom": 5.78, "band_gap_eV": 1.22, "gap_is_direct": false, "least_direct_gap_eV": 1.29, "density_g_per_cm3": 5.01, "volume_Å3_per_atom": 7.8, "magnetic_order": "none", "list_of_orders": [{"order": "no moments", "energy_meV_per_magnetic_atom": -295}, {"order": "parallel spins (1.8 μB on Co)", "energy_meV_per_magnetic_atom": 0}, {"order": "spins opposed in 1/6 of the Co–Co pairs at 3.51 Å and 1/3 at 4.53 Å (1.9 μB on Co)", "energy_meV_per_magnetic_atom": 11.3}, {"order": "spins opposed in 2/3 of the Co–Co pairs at 3.51 Å and 2/3 at 4.53 Å (2.9 μB on Co)", "energy_meV_per_magnetic_atom": 34}, {"order": "spins opposed in all of the Co–Co pairs at 3.51 Å and none at 4.53 Å (2.7 μB on Co)", "energy_meV_per_magnetic_atom": 142}], "dimensions_of_bonding": 3, "is_polar": false, "nearest_neighbours_Å": {"B–O": 1.37, "Co–O": 1.92}, "neighbours": {"Co": "6 O at 1.92 Å [CoO₆ octahedron]", "B": "3 O at 1.37 Å", "O": "1 B at 1.37 Å and 2 Co at 1.92 Å"}, "shortest_distances_of_other_pairs_Å": {"Co–Co": 3.43}, "lowest_mixture_of_other_formulas": [{"formula": "B2O3", "space_group": "P3_121", "share_of_atoms": 0.5, "formation_energy_eV_per_atom": -2.544, "structure_is_from": "the Materials Project"}, {"formula": "Co2O3", "space_group": "R-3c", "share_of_atoms": 0.5, "formation_energy_eV_per_atom": -1.325, "structure_is_by_analogy": true}], "energy_above_that_mixture_meV_per_atom": 42}, "notes_on_the_results": {"notes": ["Through its 6 O, Co shares corners with 6 Co (Co–O–Co 127°) and 6 B. Through its 3 O, B shares corners with 6 Co.", "The formation energy is relative to ferromagnetic fcc Co (lower in r²SCAN than its usual form), α-rhombohedral B and O₂ molecules.", "Learned potentials relaxed some other structures of this formula and put them higher, and DFT didn't calculate them. The nearest are in space groups P-1 and C2/c, and are estimated to lie about 130 and 160 meV per atom higher.", "The relaxed crystal is itself among the listed phases, one built by analogy with a form of FeBO₃.", "This is the lowest state found from eight collinear starts. The list's distances and energies, per Co, are from rougher runs with fewer k-points, on the structure relaxed from parallel spins. With the two compared states relaxed and with the full k-points, this state lies 420 meV per Co below parallel spins. The list leaves out further states, from +39 up. In the list, the states at 0, +11.3, +34 and +142 are metals.", "The band gap is indirect, from a point near k = (0.23, 0.38, 1) to the zone-boundary point k = (0, 0.5, 1). The least direct gap lies at the zone-boundary point k = (0, 0.5, 1). Here k is in the reciprocal axes of the conventional cell."]}, "run_times": {"relaxation_and_ground_state": ["The learned potential PET-OMat, first guess at the structure, which DFT may not use (10 atoms): 10 s on 4 vCPUs (AMD EPYC).", "r²SCAN single point, 8 runs: from 7 s (10 atoms, 245 k-points, light settings) to 21 s (20 atoms, 121 k-points, spin-polarised, light settings) on 4 vCPUs (Intel Xeon), summing to 89 s.", "r²SCAN single point, 5 runs (spin-polarised): from 7 s (20 atoms, 128 k-points, light settings) to 31 s (40 atoms, 64 k-points, light settings) on 16 vCPUs, summing to 80 s.", "r²SCAN relaxation, 2 runs (10 atoms): 8 s (448 k-points, 7 steps) and 13 s (675 k-points, spin-polarised, 6 steps) on 16 vCPUs (Intel Xeon).", "r²SCAN single point (10 atoms, 245 k-points, spin-polarised, light settings): 17 s on 4 vCPUs (Intel Xeon).", "r²SCAN single point with band energies, 3 runs (10 atoms, 100 k-points): from 6 s (bands at 29 k-points) to 10 s (bands at 91 k-points) on 4 vCPUs (Intel Xeon), summing to 23 s.", "Together these used 36 vCPU-minutes."]}}